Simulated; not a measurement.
{"material": "GaGeTe on SnSe₂", "family": "stacked monolayers of unlike semiconductors", "design": {"first": "SnSe2", "second": "GaGeTe"}, "what": "The band offsets of one monolayer on another. The barrier for an electron is the second sheet's conduction edge less the first's, and for a hole the first's valence edge less the second's. Where a sheet's two faces are of different elements, the one named last faces the other sheet. A polar sheet's free structure may be given either way up. No sheet's stability was tested. Structures are Cartesian, in Å.", "method": "Each free sheet is relaxed in r²SCAN+rVV10 within its structure type, after a rough relaxation in PBEsol. Its band edges against the vacuum are HSE06's, with r²SCAN's shift by spin–orbit coupling. A slightly strained common cell, relaxed in r²SCAN+rVV10, adds the dipole that joining makes. It stands for a twisted or incommensurate stack, on which the spacing and binding depend. The sheets' mixing of states and screening of each other are left out, as are excitons, and an alloy is one ordered cell. All is in VASP, without spin polarisation.", "check_against_measurements": {"summary": "No barrier for electrons was scored against a measurement in this family. Five between dichalcogenides of Mo, W or Pt were missed by 0.07 eV on average (Baranowski 2017, Li 2021, Catanzaro 2023, Zhao 2024, Zhang 2025). The one that was found for another sheet, from MoS₂ into BN, is converted from two measurements for holes that disagree (Xing 2020, Huberich 2026), and the calculation is 1.3 eV under their mean. The barrier for holes failed its check, mostly through doubtful measurements that it missed by up to 2.8 eV, as from WSe₂ into SnS₂ (Zribi 2019). It was 0.4 to 0.5 eV too small into BN from three dichalcogenides (Ulstrup 2019, Sushko 2020, Magorrian 2022), and 0.4 too large from MoSe₂ into PbI₂ (Xiao 2020). From WS₂ into GaS it is 0.97 eV, against 0.58 for stoichiometric GaS and 0.92 for a sulphur-poor film (Lu 2021). The least change below is a guess from those misses. No binding energy was checked.", "properties": {"barrier for electrons": {"bar": "unchecked", "least_change_taken_as_resolved": "0.6 eV"}}, "failed": {"barrier for holes": "an error in a change of 1.12 eV, against a bar of 0.35 and 1.07 for predicting no change, mostly through three doubtful measurements among nine"}}, "caution": "Some of these results are doubtful; see the notes after them.", "first": {"name": "SnSe2", "formula": "SnSe2", "structure_type": "octahedra, like CdI₂", "edges_against_the_facing_vacuum_eV": {"r2SCAN": {"valence": -6.34, "conduction": -5.214}, "HSE06": {"valence": -6.574, "conduction": -5.08}, "HSE06_with_spin_orbit_shift": {"valence": -6.52, "conduction": -5.068}}, "edges_in_this_cell's_zone": ["Γ", "M"], "gap_eV": 1.452, "least_direct_gap_eV": 1.83, "vacuum_rise_from_far_to_facing_side_eV": -0.0, "before_relaxing": {"symbols": ["Se", "Sn", "Se"], "cell": [[3.7037, 0.0, 0.0], [-1.85185, 3.207498, 0.0], [0.0, 0.0, 16.922763]], "positions": [[-0.0, 2.138332, 7.0], [0.0, 0.0, 8.461381], [1.85185, 1.069166, 9.922763]]}, "relaxed": {"symbols": ["Se", "Sn", "Se"], "cell": [[3.819432, 0.0, 0.0], [-1.909716, 3.307725, 0.0], [0.0, 0.0, 17.158352]], "positions": [[-0.0, 2.20515, 7.0], [-0.0, 0.0, 8.579176], [1.909716, 1.102575, 10.158352]]}}, "second": {"name": "GaGeTe", "formula": "GaGeTe", "structure_type": "a honeycomb of Ge between two of GaTe", "edges_against_the_facing_vacuum_eV": {"r2SCAN": {"valence": -5.167, "conduction": -3.912}, "HSE06": {"valence": -5.391, "conduction": -3.722}, "HSE06_with_spin_orbit_shift": {"valence": -5.299, "conduction": -3.714}}, "edges_in_this_cell's_zone": ["0.07 Å⁻¹ from Γ", "Γ"], "gap_eV": 1.585, "least_direct_gap_eV": 1.588, "vacuum_rise_from_far_to_facing_side_eV": 0.0, "before_relaxing": {"symbols": ["Ga", "Ge", "Te", "Ge", "Ga", "Te"], "cell": [[4.131088, 0.0, 0.0], [-2.065544, 3.577627, 0.0], [0.0, 0.0, 22.272338]], "positions": [[0.0, 0.0, 14.005395], [0.0, 0.0, 11.530852], [0.0, 2.385085, 15.272338], [2.065544, 1.192542, 10.741486], [2.065544, 1.192542, 8.266943], [0.0, 2.385085, 7.0]]}, "relaxed": {"symbols": ["Ga", "Ge", "Te", "Ge", "Ga", "Te"], "cell": [[4.049257, 0.0, 0.0], [-2.024629, 3.50676, 0.0], [0.0, 0.0, 22.171237]], "positions": [[0.0, 0.0, 13.910005], [0.0, 0.0, 11.484491], [0.0, 2.33784, 15.171237], [2.024629, 1.16892, 10.686745], [2.024629, 1.16892, 8.261232], [0.0, 2.33784, 7.0]]}}, "alignment": "type II, with electrons in SnSe₂ and holes in GaGeTe, 0.40 eV apart", "barriers_from_first_into_second_eV": {"electron": 1.181, "hole": -1.048}, "stack": {"principal_strains": [[0.0093, 0.0093], [-0.0091, -0.0091]], "spacing_A": 3.586, "rigid_binding_meV_per_A2": 12.74, "rise_of_second_sheet_by_the_dipole_eV": -0.173, "before_relaxing": {"symbols": ["Se", "Sn", "Se", "Se", "Sn", "Se", "Se", "Sn", "Se", "Se", "Sn", "Se", "Se", "Sn", "Se", "Se", "Sn", "Se", "Se", "Sn", "Se", "Se", "Sn", "Se", "Se", "Sn", "Se", "Se", "Sn", "Se", "Se", "Sn", "Se", "Se", "Sn", "Se", "Se", "Sn", "Se", "Ga", "Ge", "Te", "Ge", "Ga", "Te", "Ga", "Ge", "Te", "Ge", "Ga", "Te", "Ga", "Ge", "Te", "Ge", "Ga", "Te", "Ga", "Ge", "Te", "Ge", "Ga", "Te", "Ga", "Ge", "Te", "Ge", "Ga", "Te", "Ga", "Ge", "Te", "Ge", "Ga", "Te", "Ga", "Ge", "Te", "Ge", "Ga", "Te", "Ga", "Ge", "Te", "Ge", "Ga", "Te", "Ga", "Ge", "Te", "Ge", "Ga", "Te", "Ga", "Ge", "Te", "Ge", "Ga", "Te", "Ga", "Ge", "Te", "Ge", "Ga", "Te", "Ga", "Ge", "Te", "Ge", "Ga", "Te"], "cell": [[13.899687, 0.0, 0.0], [-6.949845, 12.037482, 0.0], [0.0, 0.0, 28.758589]], "positions": [[3.742223, 8.950948, 7.0], [3.207619, 11.111522, 8.579176], [1.603809, 9.568255, 10.158352], [6.41524, 6.173068, 7.0], [5.880636, 8.333641, 8.579176], [4.276826, 6.790374, 10.158352], [9.088257, 3.395187, 7.0], [8.553653, 5.555761, 8.579176], [6.949843, 4.012494, 10.158352], [11.761274, 0.617307, 7.0], [11.22667, 2.77788, 8.579176], [9.62286, 1.234614, 10.158352], [-1e-06, 8.024988, 7.0], [-0.534604, 10.185562, 8.579176], [-2.138414, 8.642295, 10.158352], [2.673016, 5.247107, 7.0], [2.138413, 7.407681, 8.579176], [0.534603, 5.864414, 10.158352], [5.346033, 2.469227, 7.0], [4.81143, 4.629801, 8.579176], [3.20762, 3.086534, 10.158352], [1.069206, 11.728828, 7.0], [7.484447, 1.85192, 8.579176], [5.880637, 0.308653, 10.158352], [-3.742224, 7.099028, 7.0], [-4.276828, 9.259601, 8.579176], [8.01905, 7.716335, 10.158352], [-1.069207, 4.321147, 7.0], [-1.603811, 6.481721, 8.579176], [10.692067, 4.938454, 10.158352], [1.60381, 1.543267, 7.0], [1.069206, 3.703841, 8.579176], [-0.534604, 2.160574, 10.158352], [-2.673018, 10.802868, 7.0], [3.742223, 0.92596, 8.579176], [-4.811431, 11.420175, 10.158352], [7.484446, 9.876908, 7.0], [0.0, 0.0, 8.579176], [5.346033, 10.494215, 10.158352], [3.784921, 10.201235, 14.848584], [3.784921, 10.201235, 17.274098], [4.943228, 8.194988, 13.587352], [2.626613, 8.194988, 18.071844], [2.626613, 8.194988, 20.497357], [4.943228, 8.194988, 21.758589], [7.259843, 8.194988, 14.848584], [7.259843, 8.194988, 17.274098], [8.41815, 6.188741, 13.587352], [6.101535, 6.188741, 18.071844], [6.101535, 6.188741, 20.497357], [8.41815, 6.188741, 21.758589], [-3.164923, 10.201235, 14.848584], [-3.164923, 10.201235, 17.274098], [-2.006616, 8.194988, 13.587352], [-4.32323, 8.194988, 18.071844], [-4.32323, 8.194988, 20.497357], [-2.006616, 8.194988, 21.758589], [0.309999, 8.194988, 14.848584], [0.309999, 8.194988, 17.274098], [1.468306, 6.188741, 13.587352], [-0.848308, 6.188741, 18.071844], [-0.848308, 6.188741, 20.497357], [1.468306, 6.188741, 21.758589], [3.784921, 6.188741, 14.848584], [3.784921, 6.188741, 17.274098], [4.943228, 4.182494, 13.587352], [2.626614, 4.182494, 18.071844], [2.626614, 4.182494, 20.497357], [4.943228, 4.182494, 21.758589], [7.259843, 4.182494, 14.848584], [7.259843, 4.182494, 17.274098], [8.41815, 2.176247, 13.587352], [6.101536, 2.176247, 18.071844], [6.101536, 2.176247, 20.497357], [8.41815, 2.176247, 21.758589], [10.734765, 2.176247, 14.848584], [10.734765, 2.176247, 17.274098], [11.893073, 0.17, 13.587352], [9.576458, 0.17, 18.071844], [9.576458, 0.17, 20.497357], [11.893073, 0.17, 21.758589], [-3.164922, 6.188741, 14.848584], [-3.164922, 6.188741, 17.274098], [-2.006615, 4.182494, 13.587352], [9.576457, 4.182494, 18.071844], [9.576457, 4.182494, 20.497357], [-2.006615, 4.182494, 21.758589], [0.31, 4.182494, 14.848584], [0.31, 4.182494, 17.274098], [1.468307, 2.176247, 13.587352], [-0.848308, 2.176247, 18.071844], [-0.848308, 2.176247, 20.497357], [1.468307, 2.176247, 21.758589], [3.784922, 2.176247, 14.848584], [3.784922, 2.176247, 17.274098], [4.943229, 0.17, 13.587352], [2.626614, 0.17, 18.071844], [2.626614, 0.17, 20.497357], [4.943229, 0.17, 21.758589], [7.259844, 0.17, 14.848584], [7.259844, 0.17, 17.274098], [1.468306, 10.201235, 13.587352], [-0.848309, 10.201235, 18.071844], [-0.848309, 10.201235, 20.497357], [1.468306, 10.201235, 21.758589], [0.31, 0.17, 14.848584], [0.31, 0.17, 17.274098], [-5.481538, 10.201235, 13.587352], [6.101535, 10.201235, 18.071844], [6.101535, 10.201235, 20.497357], [-5.481538, 10.201235, 21.758589]]}, "relaxed": {"symbols": ["Se", "Sn", "Se", "Se", "Sn", "Se", "Se", "Sn", "Se", "Se", "Sn", "Se", "Se", "Sn", "Se", "Se", "Sn", "Se", "Se", "Sn", "Se", "Se", "Sn", "Se", "Se", "Sn", "Se", "Se", "Sn", "Se", "Se", "Sn", "Se", "Se", "Sn", "Se", "Se", "Sn", "Se", "Ga", "Ge", "Te", "Ge", "Ga", "Te", "Ga", "Ge", "Te", "Ge", "Ga", "Te", "Ga", "Ge", "Te", "Ge", "Ga", "Te", "Ga", "Ge", "Te", "Ge", "Ga", "Te", "Ga", "Ge", "Te", "Ge", "Ga", "Te", "Ga", "Ge", "Te", "Ge", "Ga", "Te", "Ga", "Ge", "Te", "Ge", "Ga", "Te", "Ga", "Ge", "Te", "Ge", "Ga", "Te", "Ga", "Ge", "Te", "Ge", "Ga", "Te", "Ga", "Ge", "Te", "Ge", "Ga", "Te", "Ga", "Ge", "Te", "Ge", "Ga", "Te", "Ga", "Ge", "Te", "Ge", "Ga", "Te"], "cell": [[13.899687, 0.0, 0.0], [-6.949845, 12.037482, 0.0], [0.0, 0.0, 28.957373]], "positions": [[3.756765, 8.950789, 7.014406], [3.215245, 11.110897, 8.578459], [1.609137, 9.539966, 10.127765], [6.418023, 6.17501, 7.031106], [5.880034, 8.336387, 8.594432], [4.26671, 6.773097, 10.160941], [9.092055, 3.387334, 7.025332], [8.551481, 5.558702, 8.594847], [6.958811, 4.0122, 10.169705], [11.769762, 0.616929, 7.018245], [11.229988, 2.774585, 8.592695], [9.637661, 1.214633, 10.161051], [-0.000742, 8.019413, 7.0], [-0.532858, 10.188039, 8.555205], [-2.142219, 8.665581, 10.121683], [2.668037, 5.24193, 7.020507], [2.139285, 7.402329, 8.569837], [0.5031, 5.856668, 10.140703], [5.340391, 2.473721, 7.025066], [4.811294, 4.625946, 8.598775], [3.206137, 3.089523, 10.167481], [1.081478, 11.728892, 7.008244], [7.492769, 1.853476, 8.585476], [5.913962, 0.310553, 10.1404], [-3.747253, 7.097052, 7.014239], [-4.281803, 9.266651, 8.573918], [8.01728, 7.737061, 10.161206], [-1.077485, 4.307407, 7.014037], [-1.607168, 6.478238, 8.566658], [10.673093, 4.95043, 10.157679], [1.597864, 1.546404, 7.019328], [1.065572, 3.697317, 8.586377], [-0.54079, 2.160391, 10.169947], [-2.678315, 10.817283, 7.005151], [3.740619, 0.92841, 8.585907], [-4.798546, 11.440973, 10.158601], [7.483789, 9.885725, 7.019635], [-0.000716, 0.002169, 8.591084], [5.351923, 10.485422, 10.165813], [3.7879, 10.206133, 15.013294], [3.796373, 10.20343, 17.439639], [4.943204, 8.201347, 13.730914], [2.638968, 8.196007, 18.251018], [2.620944, 8.194255, 20.678028], [4.940495, 8.195106, 21.956222], [7.253015, 8.186808, 15.010549], [7.269422, 8.192624, 17.43844], [8.416479, 6.177179, 13.730226], [6.112776, 6.189269, 18.254022], [6.09463, 6.187575, 20.679517], [8.414865, 6.187801, 21.956915], [-3.181127, 10.197487, 15.019443], [-3.157806, 10.200905, 17.443089], [-2.004903, 8.181732, 13.777237], [-4.313976, 8.194018, 18.250934], [-4.331219, 8.19303, 20.678246], [-2.010093, 8.194445, 21.953902], [0.314348, 8.193944, 15.028887], [0.32189, 8.195992, 17.446838], [1.483426, 6.196559, 13.753022], [-0.838537, 6.188909, 18.249544], [-0.855326, 6.187234, 20.677462], [1.464784, 6.189069, 21.954743], [3.793108, 6.190352, 15.015878], [3.799174, 6.190147, 17.440543], [4.939463, 4.185868, 13.723778], [2.637942, 4.18529, 18.251224], [2.620156, 4.182176, 20.678177], [4.939166, 4.182747, 21.957373], [7.247591, 4.182538, 15.010709], [7.268361, 4.184662, 17.438533], [8.402425, 2.18318, 13.73068], [6.110424, 2.180266, 18.252745], [6.093466, 2.176576, 20.67904], [8.413847, 2.175276, 21.956104], [10.723528, 2.175171, 15.004819], [10.74331, 2.178865, 17.435563], [11.884593, 0.176463, 13.720769], [9.585972, 0.172122, 18.249424], [9.569183, 0.16972, 20.677413], [11.889611, 0.169666, 21.954418], [-3.175707, 6.172745, 15.017539], [-3.156922, 6.185862, 17.441883], [-1.999354, 4.178247, 13.732421], [9.58459, 4.182572, 18.251976], [9.568209, 4.180968, 20.67874], [-2.010316, 4.181679, 21.954761], [0.308273, 4.178334, 15.008884], [0.322615, 4.183433, 17.437291], [1.466563, 2.17337, 13.721015], [-0.838499, 2.177553, 18.247971], [-0.855464, 2.175362, 20.676719], [1.464328, 2.176477, 21.954752], [3.772177, 2.183474, 15.010007], [3.794832, 2.180256, 17.438121], [4.923149, 0.165879, 13.755014], [2.636396, 0.172491, 18.249287], [2.618941, 0.169654, 20.677375], [4.938974, 0.16991, 21.954741], [7.246658, 0.182873, 15.020869], [7.267104, 0.175931, 17.443421], [1.458724, 10.216963, 13.768983], [-0.838886, 10.203402, 18.249621], [-0.855867, 10.200809, 20.67759], [1.464717, 10.201055, 21.953974], [0.299486, 0.168861, 15.001823], [0.319834, 0.170541, 17.433988], [-5.491534, 10.186013, 13.733815], [6.112805, 10.20138, 18.24972], [6.094869, 10.200087, 20.677515], [-5.484651, 10.200961, 21.954831]]}}, "notes_on_the_results": {"warnings": ["Whatever its alignment is said to be, the junction has next to no gap, by HSE06's or r²SCAN's edges or at the k-points of the strained stack. Electrons can then cross between the sheets, which the stack's coarse k-mesh counts badly, so the dipole, the barriers and the type of alignment are unreliable."]}, "run_times": ["r²SCAN+rVV10 relaxation of a free sheet in VASP, on 8×8 k-points, 2 runs (3 to 6 atoms): 211 to 556 s each on 16 vCPUs (AMD EPYC).", "r²SCAN and HSE06 bands of a free sheet in VASP, on 12×12 k-points, 2 runs (3 to 6 atoms): 139 to 1,013 s each on 16 vCPUs (AMD EPYC, Intel Xeon).", "r²SCAN bands of a free sheet with spin–orbit coupling in VASP, on 24×24 k-points, 2 runs (3 to 6 atoms): 206 to 362 s each on 16 vCPUs (AMD EPYC).", "r²SCAN+rVV10 search for the stack's spacing in VASP, on 2×2 k-points (111 atoms): 5,524 s on 60 vCPUs (Intel Xeon).", "r²SCAN+rVV10 relaxation of the stack in VASP, on 2×2 k-points (111 atoms): 9,583 s on 60 vCPUs (Intel Xeon).", "r²SCAN+rVV10 energy and dipole of the stack in VASP, on 2×2 k-points (111 atoms): 4,788 s on 60 vCPUs (Intel Xeon).", "r²SCAN+rVV10 energy and dipole of the stack's lower sheet in VASP, on 2×2 k-points (39 atoms): 372 s on 60 vCPUs (Intel Xeon).", "r²SCAN+rVV10 energy and dipole of the stack's upper sheet in VASP, on 2×2 k-points (72 atoms): 668 s on 60 vCPUs (AMD EPYC)."]}